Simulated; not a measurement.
{"formula": "Bi3InMo2O12", "space_group": "C2/c", "property": "point defect", "of": {"defect": "Nb on Mo's site"}, "method": {"name": "HSE06 supercell at one k-point, with the atoms held where r²SCAN left them after a search in PBEsol, and corrected for its size", "program": "VASP 6.6.1, with our DFT code for the band gap and the permittivities, and pydefect 0.10.1 for the correction"}, "notes": ["Charges from +3 to −1 were calculated, in a supercell of 72 atoms whose images lie 10.6 Å apart. There, at one mean-value k-point, away from Γ, VASP relaxed 14 defect structures with PBEsol, and then, with r²SCAN, the best at each charge that the defect held. A relaxation stops, often at its first step in the second functional, once it is predicted to gain under 4 meV more in the first or 8 meV in the second, and that gain is counted. One that runs out of steps may have up to 50 meV left. The size correction (after Kumagai and Oba) uses a static permittivity of 21 to 27 by axis.", "Where Nb has a partly filled d or f shell, its levels are less sure, since its structures and spins come from semilocal functionals, and a hybrid too can misplace such a shell.", "This Nb has no valence electron left to give once the defect's charge is −1, so at +1 and +3 the further holes are on the host's atoms. Only the nearest neighbours are listed, so longer bonds may be left out.", "In such a compound of Bi and Mo, HSE06's gap may be too wide as well as too narrow, and the levels' depths err with it.", "The remaining notes are on the crystal's structure and ground state.", "With spin–orbit coupling a gap in r²SCAN is usually too narrow, so it needn't be nearer the real one than the gap without."], "caution": "Some of these results are doubtful; see the notes after them.", "structure": {"cell": {"a": 17.058, "b": 11.62, "c": 5.37, "beta": 104.87}, "sites": [["Bi", "4e", 0, 0.1601, 0.25], ["Bi", "8f", 0.1563, 0.3822, 0.4352], ["In", "4e", 0, 0.5937, 0.25], ["Mo", "8f", 0.1683, 0.1276, 0.9274], ["O", "8f", 0.0516, 0.2921, 0.5255], ["O", "8f", 0.0854, 0.477, 0.0869], ["O", "8f", 0.0957, 0.0428, 0.7197], ["O", "8f", 0.1159, 0.2146, 0.118], ["O", "8f", 0.2163, 0.2126, 0.7381], ["O", "8f", 0.2466, 0.045, 0.1326]], "relaxed_in": "r²SCAN", "starting_structure": "a guess, made by putting other elements into another crystal's structure, and relaxing or resizing it with learned potentials"}, "values": {"host_band_gap_eV": 3.96, "stable_charges": null, "transition_levels": [{"charges": "+3/+1", "above_valence_band_eV": null, "below_conduction_band_eV": null}, {"charges": "+1/-1", "above_valence_band_eV": null, "below_conduction_band_eV": null}]}, "ground_state": {"method": "r²SCAN", "program": "our DFT code", "energy_above_hull_meV_per_atom": 0, "magnetic_order": "none"}, "notes_on_the_results": {"notes": ["VASP then ran HSE06 on four of the defect's structures and on the perfect cell, with the atoms held. Those are the states that were stable in r²SCAN or might become so, with any other spin that lay lowest in PBEsol but that neither of the two could hold, and the hybrid hasn't tested any other charge. The valence-band top is the perfect cell's highest level, moved by r²SCAN's step from its k-point to the true top, and the gap of 4.0 eV is HSE06's by our DFT code. These values leave out spin–orbit coupling, which narrows the ground state's gap by 0.15 eV.", "As the Fermi level rises through the gap, the defect's charge seems to go from +3 to +1, then −1. (+3/+1) isn't settled: at a charge of +2, its electron might trap itself in so polar a crystal, and no distortion that would trap it was calculated. Whatever that state's energy, the charges +3 and +1 cross 0.32 eV above the valence-band top and 3.64 eV below the conduction-band bottom. The charge of +1 may not be stable at all, since the state at a charge of +2 may lie lower. (+1/−1) isn't settled: at a charge of 0, the search for a trapped hole found only one that has at most a quarter of its orbital on any one atom, and whose depth this method can't give. Such a carrier can still be a small polaron that one atom shares with its neighbours. By r²SCAN or r²SCAN+rVV10, with the self-interaction taken out, most that we examined had over two thirds of their orbital on seven atoms. Whatever that state's energy, the charges +1 and −1 cross 0.81 eV above the valence-band top and 3.14 eV below the conduction-band bottom, so the acceptor level is at least that deep. The charge of +1 may not be stable at all, since the state at a charge of 0 may lie lower.", "Counting from the valence-band top, the study from r²SCAN's energies, in the same gap, has (+3/+1) at 0.45 eV; (+1/−1) unsettled at 0.62 eV. Not all of that study's levels are settled.", "At a charge of −1, it has 4 O at 1.85 to 1.94 Å, where Mo had 4 O at 1.74 to 1.83 Å. At a charge of +1, it has 6 O at 1.87 to 2.17 Å, where Mo had 4 O at 1.74 to 1.83 Å, and lies 0.5 Å off the site, and 3 O atoms have moved 0.6 to 0.8 Å off their sites, and two O have formed a bond of 1.48 Å. At a charge of +3, it has 6 O at 1.84 to 2.17 Å, where Mo had 4 O at 1.74 to 1.83 Å, and lies 0.6 Å off the site, and 2 O atoms have moved 0.7 to 0.9 Å off their sites, and two O have formed a bond of 1.47 Å.", "In HSE06 some of the charge is in a band at a charge of +2, so that state is left out.", "These further numbers aren't settled. A state at a charge of +2 isn't counted, since some of the charge is in a band. If it is counted, then by HSE06's own states, at +3, +2, +1 and −1, the metastable (+3/+2) lies 0.55 eV above the valence-band top. The energy of a hole in a wide orbital depends on the cell. At its one k-point, the perfect crystal's highest filled level lies 0.10 eV below the valence-band top, and the hole gains up to 0.13 eV by exchange with itself.", "The remaining notes are on the crystal's structure and ground state.", "The ground state's band edges weren't searched for again with spin–orbit coupling, so its gap with that may be too wide.", "Without spin–orbit coupling, a wide gap in r²SCAN of an oxide of Bi is typically within about 10% of the measured edge of absorption."], "on_the_method": {"known_error": "Only two deep acceptors' levels were checked, which were 0.06 and 0.13 eV deeper than measured."}}, "run_times": {"this_property": ["Our DFT code, r²SCAN single point (36 atoms, 24 k-points): 15 s on 4 vCPUs (AMD EPYC).", "Our DFT code, r²SCAN single point (36 atoms, 105 k-points): 13 s on 16 vCPUs (AMD EPYC).", "Our DFT code, HSE06 single point with band energies (36 atoms, 12 k-points, bands at 4 k-points): 4.5 min on 16 vCPUs (Intel Xeon).", "Our DFT code, r²SCAN single point with band energies (36 atoms, 45 k-points, bands at 4 k-points): 21 s on 16 vCPUs (Intel Xeon).", "Our DFT code, r²SCAN DFPT Γ-point phonons, permittivity and Born charges with their ground state (36 atoms, 24 k-points, further k-points of its own for the field's response): 4.0 min on 16 vCPUs (Intel Xeon).", "pydefect, finite-size charge corrections, 25 runs: 2 to 4 s each on 4 vCPUs, summing to 56 s.", "Its runs, timed or not, include those on the perfect crystal, and the semilocal search for the defect's structures."]}}